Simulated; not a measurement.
{"formula": "BaSrF4", "space_group": "I4_1/amd", "property": "Seebeck coefficient against doping and temperature", "of": {"carriers": "electrons"}, "method": {"name": "Boltzmann equation at a constant relaxation time, on r²SCAN's bands with spin–orbit coupling", "program": "The DFT code and BoltzTraP2 26.3.1", "known_error": "In our only tests with gaps over 1 eV in r²SCAN, on three oxides and TiCoSb, whose gaps reach 2.2 eV, it fell short of all 14 measured coefficients, typically by a third."}, "notes": ["BoltzTraP2 interpolated the bands from 79 k-points that symmetry leaves distinct, and misses further points near the edges by about 2 meV.", "Each mass is that of one parabolic band with as many electrons and the same conductivity or Seebeck coefficient.", "The values without an axis are for grains of all orientations side by side.", "While one sign of carrier conducts, the coefficient depends on how the relaxation time changes with energy, and not on its length. The second set of values has scattering in proportion to the density of states, which in doped crystals missed measurements by more, nearly always falling short, and sometimes had the wrong sign.", "The highest power factor is sought among the dopings of 10¹⁷ to 10²¹ per cm³ that give the coefficient the carriers' own sign, and leave the Fermi level within 0.5 eV of the gap.", "Doping only moves the Fermi level in the static crystal's bands, which is crude at 10²¹ per cm³. Phonon drag and polarons are left out, and whether the crystal can be so doped or so heated isn't calculated.", "The remaining notes are on the crystal's structure and ground state.", "The gap of a halide in r²SCAN is typically 25 to 35% too narrow, by our tests."], "caution": "Some of these results are doubtful; see the notes after them.", "values": {"net_doping_per_cm3": [1e+18, 1e+19, 1e+20, 1e+21], "seebeck_coefficient_microvolt_per_K": {"300 K": [-409, -218, -71, null], "600 K": [-499, -303, -128, null], "900 K": [-554, -358, -174, -70]}, "seebeck_coefficient_with_scattering_by_density_of_states_microvolt_per_K": {"300 K": [-360, -175, -46, null], "600 K": [-450, -256, -91, null], "900 K": [-502, -306, -125, 35]}, "seebeck_coefficient_by_axis_microvolt_per_K": {"a": {"300 K": [-409, -218, -71, null], "600 K": [-499, -303, -128, null], "900 K": [-556, -359, -176, -87]}, "c": {"300 K": [-409, -218, -71, null], "600 K": [-499, -304, -129, null], "900 K": [-552, -355, -169, -24]}}, "conductivity_over_relaxation_time_1e18_per_ohm_m_s": {"300 K": [0.054, 0.53, 5.1, null], "600 K": [0.052, 0.52, 5.1, null], "900 K": [0.05, 0.5, 4.8, 31]}, "conductivity_over_relaxation_time_by_axis_1e18_per_ohm_m_s": {"a": {"300 K": [0.053, 0.53, 5.1, null], "600 K": [0.052, 0.52, 5.0, null], "900 K": [0.05, 0.5, 4.8, 34]}, "c": {"300 K": [0.054, 0.54, 5.2, null], "600 K": [0.053, 0.53, 5.2, null], "900 K": [0.051, 0.51, 4.9, 25]}}, "fermi_level_above_the_conduction_band_bottom_eV": {"300 K": [-0.06, 0.01, 0.14, null], "600 K": [-0.17, -0.04, 0.13, null], "900 K": [-0.31, -0.12, 0.1, 0.48]}, "conductivity_mass_in_electron_masses": {"300 K": [0.53, 0.53, 0.55, null], "600 K": [0.54, 0.54, 0.56, null], "900 K": [0.56, 0.56, 0.58, 0.91]}, "seebeck_mass_in_electron_masses": {"300 K": [0.52, 0.52, 0.52, null], "600 K": [0.52, 0.52, 0.53, null], "900 K": [0.53, 0.54, 0.55, 0.8]}, "highest_power_factor_over_relaxation_time_1e10_W_per_m_K2_s": {"300 K": 3.0, "600 K": 8.4, "900 K": 15}, "doping_at_that_power_factor_per_cm3": {"300 K": 3e+19, "600 K": 1e+20, "900 K": 2e+20}, "seebeck_coefficient_at_that_power_factor_microvolt_per_K": {"300 K": -131, "600 K": -131, "900 K": -131}, "gap_of_these_bands_eV": 7.38}, "structure": {"origin_choice": 2, "cell": {"a": 6.012, "c": 11.922}, "sites": [["Ba", "4a", 0, 0.75, 0.125], ["Sr", "4b", 0, 0.25, 0.375], ["F", "16f", 0.2665, 0, 0]], "relaxed_in": "r²SCAN", "starting_structure": "a calculated one from the Alexandria database"}, "ground_state": {"method": "r²SCAN", "program": "dft", "energy_above_hull_meV_per_atom": 14, "magnetic_order": "none"}, "notes_on_the_results": {"notes": ["The bands have a gap of 7.38 eV, against a gap of 7.39 eV without spin–orbit coupling.", "Within 0.3 eV of their bottom, the conduction bands have minima at Γ (one valley).", "A null Seebeck coefficient at one doping is where the Fermi level would lie over 0.5 eV beyond the gap, which wasn't calculated."]}, "run_times": {"this_property": ["r²SCAN+SOC single point with band energies, 3 runs (12 atoms, 75 k-points): from 12 s (bands at 16 k-points) to 25 s (bands at 76 k-points) on 16 vCPUs (Intel Xeon), summing to 51 s.", "BoltzTraP2, band interpolation and Boltzmann transport (12 atoms, 23 bands, 79 irreducible k-points): 6 s on 4 vCPUs (AMD EPYC).", "BoltzTraP2, band interpolation and search for valleys (12 atoms, 23 bands, 79 irreducible k-points): 2 s on 4 vCPUs (AMD EPYC).", "Together these used 14 vCPU-minutes."]}}